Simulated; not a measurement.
{"formula": "Y2Nb2C3", "space_group": "C2/m", "property": "relaxed structure and formation energy", "method": {"name": "r²SCAN", "program": "dft", "known_error": "On alloys and other crystals with few anions or none in our tests, it missed measured formation enthalpies by 0.05 eV per atom and volumes by 1.5% on average. Its competing phases and elements may have used any of our builds. Put on one zero, their energies agreed within 0.13 meV per atom in nine of ten, but about one magnetic run in fifty ended in another state."}, "notes": ["A learned potential took the relaxation's first steps, and DFT finished it. No distortion of lower symmetry was looked for, except any that an order of spins or orbitals brings, so the crystal may be unstable against one.", "The hull is built from a list of measured and predicted phases of these elements, in the same method. Most of those were relaxed by a learned potential and then loosely by DFT, which in a few left the potential's cell as it was.", "In our tests the cohesive energies of 22 transition metals missed by 0.4 eV per atom on average, and a compound carries its elements' errors in proportion.", "The states at the Fermi level are averaged over about 0.1 eV.", "A label such as C1 counts that element's sites, in the structure's order.", "The formation energy is relative to hcp Y (ferromagnetic in r²SCAN, unlike the real metal; the moments lower that metal by about 40 meV per Y atom), bcc Nb and graphite.", "Our list of phases has no other structure of this formula, so none was compared."], "values": {"formation_energy_eV_per_atom": -0.577, "energy_above_hull_meV_per_atom": 5, "cohesive_energy_eV_per_atom": 6.85, "band_gap_eV": 0.0, "states_at_fermi_level_per_eV_per_atom": 0.42, "unenhanced_sommerfeld_coefficient_mJ_per_K2_per_mol_of_atoms": 0.99, "density_g_per_cm3": 6.04, "volume_Å3_per_atom": 15.7, "magnetic_order": "none", "dimensions_of_bonding": 3, "is_polar": false, "nearest_neighbours_Å": {"Nb–C": 2.14, "Y–C": 2.5}, "neighbours": {"Y": "5 C (2 at 2.50, 1 at 2.51 and 2 at 2.60 Å), 7 Nb at 3.26 to 3.51 Å and 5 Y (2 at 3.41, 2 at 3.64 and 1 at 3.67 Å)", "Nb": "4 C (2 at 2.14, 1 at 2.16 and 1 at 2.24 Å), 4 Nb (2 at 3.06 and 2 at 3.41 Å) and 7 Y at 3.26 to 3.51 Å", "C1": "2 Nb at 2.16 Å (180° apart) and 4 Y at 2.50 Å", "C2": "3 Nb (2 at 2.14 and 1 at 2.24 Å) and 3 Y (1 at 2.51 and 2 at 2.60 Å)"}, "lowest_mixture_of_other_formulas": [{"formula": "Y2NbC2", "space_group": "C2/c", "share_of_atoms": 0.635, "formation_energy_eV_per_atom": -0.541, "structure_is_by_analogy": true}, {"formula": "Nb6C5", "space_group": "C2/m", "share_of_atoms": 0.291, "formation_energy_eV_per_atom": -0.699, "structure_is_from": "the Materials Project"}, {"formula": "Y3C4", "space_group": "P4/mnc", "share_of_atoms": 0.074, "formation_energy_eV_per_atom": -0.475, "structure_is_from": "the Materials Project"}], "energy_above_that_mixture_meV_per_atom": 5}, "structure": {"cell": {"a": 11.722, "b": 3.407, "c": 5.794, "beta": 108.24}, "sites": [["Y", "4i", 0.389, 0, 0.1639], ["Nb", "4i", 0.1486, 0, 0.335], ["C", "2a", 0, 0, 0], ["C", "4i", 0.2549, 0, 0.7302]], "relaxed_in": "r²SCAN", "before_relaxation": {"source": "a calculated one, made by putting other elements into a structure from the Materials Project or the Crystallography Open Database and relaxing it with the learned potential PET-OMat", "space_group": "C2/m", "cell": {"a": 11.695, "b": 3.413, "c": 5.801, "beta": 107.81}, "sites": [["Y", "4i", 0.3883, 0, 0.1609], ["Nb", "4i", 0.1479, 0, 0.3365], ["C", "2a", 0, 0, 0], ["C", "4i", 0.2542, 0, 0.7316]]}}, "notes_on_the_results": {"notes": ["Through its 5 C, Y shares edges with 5 Y and 3 Nb, and corners with 2 Y (Y–C–Y 180°) and 7 Nb. Through its 4 C, Nb shares edges with 3 Y and 2 Nb, and corners with 7 Y and 3 Nb (Nb–C–Nb 105 to 180°).", "No lower state came from starting with parallel or opposed spins."]}, "run_times": {"relaxation_and_ground_state": ["The learned potential PET-MAD, first guess at the structure, which DFT may not use (7 atoms): 13 s on 4 vCPUs (AMD EPYC).", "r²SCAN single point, 10 runs: from 5 s (7 atoms, 288 k-points, light settings) to 44 s (14 atoms, 144 k-points, spin-polarised, light settings) on 4 vCPUs, summing to 2.8 min.", "r²SCAN single point (14 atoms, 144 k-points, spin-polarised, light settings): 6 s on 16 vCPUs (AMD EPYC).", "r²SCAN relaxation (7 atoms, 392 k-points, 7 steps): 15 s on 4 vCPUs (AMD EPYC).", "r²SCAN single point with band energies (7 atoms, 432 k-points, bands at 516 k-points): 15 s on 4 vCPUs (AMD EPYC 9R45).", "Together these used 16 vCPU-minutes."]}}